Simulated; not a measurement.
{"formula": "Sc3Ni8Ga", "space_group": "R3m", "property": "plasma frequency and Fermi velocity", "method": {"name": "r²SCAN", "program": "The DFT code and BoltzTraP2 26.3.1", "known_error": "In our tests on 28 metals, its plasma frequencies missed the measured ones by 13% in the median and were mostly too high, most of all in the magnets Fe and FeSn, at 1.7 and 2.6 times the measured."}, "notes": ["BoltzTraP2 interpolated the bands from 1030 irreducible k-points. The sums over the Fermi surface are at 300 K, without spin–orbit coupling. The plasma frequency is Drude's, unscreened. All electrons are taken to have one mean free path λ, which isn't calculated. Correlations that make electrons heavier are left out."], "values": {"plasma_frequency_eV": 2.96, "rms_fermi_velocity_1e5_m_per_s": 2.26, "resistivity_times_mean_free_path_1e-16_ohm_m2": 13.4, "lowest_plasma_frequency_eV": 2.69, "highest_plasma_frequency_eV": 3.09, "resistivity_times_mean_free_path_along_best_axis_1e-16_ohm_m2": 12.4, "resistivity_times_mean_free_path_along_worst_axis_1e-16_ohm_m2": 16.1}, "structure": {"cell": {"a": 4.794, "c": 23.506}, "sites": [["Sc", "3a", 0, 0, 0], ["Sc", "3a", 0, 0, 0.1281], ["Sc", "3a", 0, 0, 0.5114], ["Ni", "3a", 0, 0, 0.3163], ["Ni", "3a", 0, 0, 0.8164], ["Ni", "9b", 0.1671, 0.8329, 0.3997], ["Ni", "9b", 0.1675, 0.8325, 0.9004], ["Ga", "3a", 0, 0, 0.6344]], "relaxed_in": "r²SCAN", "starting_structure": "a calculated one from the Alexandria database"}, "ground_state": {"method": "r²SCAN", "program": "dft", "energy_above_hull_meV_per_atom": 17, "magnetic_order": "none"}, "notes_on_the_results": {"notes": ["The plasma frequency is 3.09 eV in the ab plane and 2.69 along c, with a root mean square of 2.96. On their own k-mesh, these sums have 0.85 states per eV and atom at the Fermi level.", "The resistivity times λ is 12.4 × 10⁻¹⁶ Ω m² in the ab plane and 16.1 along c, with a harmonic mean of 13.4."]}, "run_times": {"this_property": ["r²SCAN single point with band energies (12 atoms, 256 k-points, bands at 58 k-points): 29 s on 4 vCPUs (AMD EPYC).", "r²SCAN single point with band energies, 7 runs (12 atoms, 256 k-points): from 13 s (bands at 144 k-points) to 43 s (bands at 515 k-points) on 16 vCPUs (AMD EPYC), summing to 3.6 min.", "BoltzTraP2, band interpolation and Boltzmann transport, 4 runs (12 atoms, 8 bands): from 3 s (58 irreducible k-points) to 7 s (1,030 irreducible k-points) on 4 vCPUs (AMD EPYC), summing to 17 s.", "Together these used 61 vCPU-minutes."]}}